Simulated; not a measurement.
{"formula": "Ca3Cu2Ge4", "space_group": "C2/m", "property": "electric field gradients and quadrupole couplings", "method": {"name": "r²SCAN", "program": "dft", "known_error": "In our tests on 74 crystals, 83 quadrupole couplings of various elements lay typically 10% from the measured ones, and within 25% four times in five, though small ones can be far off."}, "notes": ["The gradients are for atoms at rest. Vzz is the tensor's principal value of largest size. A coupling is the size of eQVzz/h, for the isotope's tabulated quadrupole moment Q (Stone, IAEA, INDC(NDS)-0833, 2021). A site's number counts its element's sites in the structure's order."], "caution": "Some of these results are doubtful; see the notes after them.", "values": {"sites": {"Ca1": {"Vzz_1e21_V_per_m2": 0.94, "asymmetry": 0.12, "isotope": "43Ca", "quadrupole_coupling_size_MHz": 0.926, "highest_NQR_line_MHz": 0.198}, "Ca2": {"Vzz_1e21_V_per_m2": -0.51, "asymmetry": 0.55, "isotope": "43Ca", "quadrupole_coupling_size_MHz": 0.504, "highest_NQR_line_MHz": 0.104}, "Cu": {"Vzz_1e21_V_per_m2": 4.69, "asymmetry": 0.12, "Vzz_axis": "at 89° to its shortest bond (to Ge)", "isotope": "63Cu", "quadrupole_coupling_size_MHz": 24.9, "highest_NQR_line_MHz": 12.5}, "Ge1": {"Vzz_1e21_V_per_m2": -6.22, "asymmetry": 0.43, "isotope": "73Ge", "quadrupole_coupling_size_MHz": 29.5, "highest_NQR_line_MHz": 4.84}, "Ge2": {"Vzz_1e21_V_per_m2": 7.51, "asymmetry": 0.04, "isotope": "73Ge", "quadrupole_coupling_size_MHz": 35.6, "highest_NQR_line_MHz": 5.93}}}, "structure": {"cell": {"a": 11.271, "b": 4.088, "c": 8.405, "beta": 98.8}, "sites": [["Ca", "2a", 0, 0, 0], ["Ca", "4i", 0.3364, 0, 0.3373], ["Cu", "4i", 0.3915, 0, 0.7187], ["Ge", "4i", 0.0566, 0, 0.3861], ["Ge", "4i", 0.2822, 0, 0.933]], "relaxed_in": "r²SCAN", "starting_structure": "a calculated one from the Alexandria database"}, "ground_state": {"method": "r²SCAN", "program": "dft", "energy_above_hull_meV_per_atom": 3, "magnetic_order": "none"}, "notes_on_the_results": {"notes": ["By Löwdin's projections, Cu's d orbitals hold 9.72 electrons, and dxy + dx²−y² − (dxz + dyz)/2 − dz² is −0.06, with z along the axis of Vzz. These counts move charge from anions to cations, so they compare only between sites with like neighbours, and to about 0.03 electron. A positive imbalance makes Vzz more positive, but uneven p orbitals, which aren't counted, often outweigh it.", "At Ca1, Ca2, Ge1 and Ge2, a coarser mesh of k-points may change the gradient by up to a quarter, or by 0.04 × 10²¹ V/m² where it is small."]}, "run_times": {"this_property": ["r²SCAN single point with electric field gradients, 2 runs (9 atoms): 20 s (1,152 k-points) and 39 s (2,400 k-points) on 16 vCPUs (AMD EPYC).", "r²SCAN single point (9 atoms, 480 k-points): 14 s on 16 vCPUs (AMD EPYC).", "Together these used 19 vCPU-minutes."]}}